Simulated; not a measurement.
{"formula": "BaAgP", "space_group": "P6_3/mmc", "property": "band gap", "method": {"name": "HSE06, without phonons or spin–orbit coupling, but for the values that name the coupling", "program": "dft", "known_error": "In our tests on 80 compounds of Cu or Ag, HSE06 missed the measured gap by 0.35 eV on average, and was usually too narrow."}, "values": {"band_gap_eV": 0.75, "gap_type": "indirect", "valence_top_at": "Γ", "conduction_bottom_at": "M", "least_direct_gap_eV": 1.18, "least_direct_gap_at": "Γ", "band_gap_with_spin_orbit_eV": 0.73}, "structure": {"cell": {"a": 4.483, "c": 8.865}, "sites": [["Ba", "2a", 0, 0, 0], ["Ag", "2c", "1/3", "2/3", 0.25], ["P", "2d", "1/3", "2/3", 0.75]], "relaxed_in": "r²SCAN+rVV10", "starting_structure": "a measured one from the Crystallography Open Database"}, "ground_state": {"method": "r²SCAN+rVV10", "program": "dft", "energy_above_hull_meV_per_atom": 0, "band_gap_eV": 0.39, "magnetic_order": "none"}, "notes_on_the_results": {"notes": ["The gap with spin–orbit coupling is HSE06's, less the 0.02 eV that the coupling takes from the gap in r²SCAN on this structure."]}, "run_times": {"this_property": ["HSE06 single point (6 atoms, 108 k-points): 12 s on 16 vCPUs (AMD EPYC).", "r²SCAN single point, 2 runs (6 atoms): 2 s (75 k-points) and 8 s (405 k-points) on 4 vCPUs.", "r²SCAN single point with band energies, 2 runs (6 atoms, 196 k-points): 4 s (bands at 8 k-points) and 5 s (bands at 77 k-points) on 4 vCPUs (AMD EPYC).", "r²SCAN+SOC single point with band energies (6 atoms, 108 k-points, with a search for the band edges): 18 s on 16 vCPUs (AMD EPYC).", "Together these used 9.3 vCPU-minutes.", "Of these, the runs added for a study of the band edges with spin–orbit coupling used 6.1 vCPU-minutes."]}}